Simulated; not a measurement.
{"formula": "Y5Hf3N8", "space_group": "R-3m", "property": "Bader charges", "method": {"name": "r²SCAN, with Bader's analysis of the density", "program": "our DFT code", "known_error": "In our tests on over 100 crystals, our DFT code's and VASP's mean charges of an element differed by 0.01 e in the median, and by about 0.3 e at most, in perchlorates, where our DFT code's match a calculation with all the electrons."}, "notes": ["Sites are numbered by element in the order of the structure's list, and are given only where an element's atoms differ by 0.05 e or more.", "A Bader charge is not an oxidation state: in a salt it's usually smaller, and in an alloy it also counts how the atoms share the space.", "Our own script averages the atoms' charges, and gives any maximum of the density on a bond between two like atoms of a non-metal or metalloid to those atoms.", "Electrons between the atoms, as in an electride, count as an atom's unless the density has a maximum there.", "The values leave out spin–orbit coupling."], "structure": {"cell": {"a": 6.677, "c": 16.497}, "sites": [["Y", "3a", 0, 0, 0], ["Y", "3b", 0, 0, 0.5], ["Y", "9d", 0.5, 0, 0.5], ["Hf", "9e", 0.5, 0, 0], ["N", "6c", 0, 0, 0.2578], ["N", "18h", 0.1606, 0.8394, 0.5895]], "relaxed_in": "r²SCAN", "starting_structure": "a calculated one from the Alexandria database"}, "values": {"mean_charges_e": {"Y": 1.84, "Hf": 2.22, "N": -1.98}, "charges_of_unlike_sites_e": {"Y1": 1.88, "Y2": 1.88, "Y3": 1.81}, "mean_basin_volumes_Å3": {"Y": 12.8, "Hf": 11.4, "N": 14.3}}, "ground_state": {"method": "r²SCAN", "program": "our DFT code", "energy_above_hull_meV_per_atom": 7, "magnetic_order": "none"}, "run_times": {"this_property": ["Our DFT code, r²SCAN single point with Bader charges (16 atoms, 432 k-points): 9 s on 16 vCPUs (AMD EPYC)."]}}